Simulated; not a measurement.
{"formula": "BiZnF5", "space_group": "C2/c", "property": "orbital make-up of the electronic states", "method": {"name": "r²SCAN, with Löwdin's projections of the states", "program": "our DFT code", "known_error": "In our tests on 61 crystals, our DFT code and VASP agreed within 0.05 eV on a centre and 1 point on a share nine times in ten, but another choice of orbitals often changes a share by 10 to 60% of itself, and typically moves a centre by 0.1 eV, or by 0.3 for an early metal's d and 0.7 for a metal's p."}, "notes": ["Our DFT code projects the states on free atoms' orbitals, made orthogonal by Löwdin's method, and our own script averages over energy, so counts and shares are approximate.", "A shell's centre is the mean energy of the middle 80% of its filled states, over all its element's atoms, and its marks are the means around their 10% and 90% points. Its count includes its share of the bonds, so a formally empty shell has one too.", "What a shell has below the lowest energy that is counted, as in the 2s bands of N, O and F, is left out, so its count can be short.", "In our tests against measurement (in arXiv:1505.05245 and arXiv:2007.11150), r²SCAN put the d states of Zn and Cd 1.6 to 3.2 eV too high.", "Energies are from the valence-band top, and states are counted down to −12 eV, or −17 for Bi 6s and Zn 3d. A shell may have gaps between its marks, so its centre is a mean and needn't be a level. Weight in a distant band can pull a mark far out, and the centre too.", "The shares of the highest filled and the lowest empty state are means over any states that are degenerate with them. Those within 0.3 eV can differ, since a flatter band nearby can outweigh that state.", "The rest of the states lies in shells that aren't named, such as most elements' outer s, or in no orbital, as between the atoms. Most metals' empty p shells aren't projected on, so their neighbours' counts and shares take in part of that weight.", "These states are calculated without spin–orbit coupling, which would split Bi 6p.", "The remaining notes are on the crystal's structure and ground state.", "Without spin–orbit coupling, the gap in r²SCAN of a compound of Pb, Bi or Po can be far wider than the real one, as it is in PbTe and Bi₂Te₃.", "With spin–orbit coupling a gap in r²SCAN is usually too narrow, so it needn't be nearer the real one than the gap without."], "structure": {"cell": {"a": 9.204, "b": 6.627, "c": 8.488, "beta": 118.14}, "sites": [["Bi", "4a", 0, 0, 0], ["Zn", "4e", 0, 0.4853, 0.25], ["F", "4e", 0, 0.1443, 0.25], ["F", "8f", 0.0384, 0.3179, 0.9395], ["F", "8f", 0.2302, 0.4362, 0.3366]], "relaxed_in": "r²SCAN", "starting_structure": "a calculated one from the Materials Project"}, "values": {"filled_shells": {"Bi 6s": {"electrons_per_atom": 1.9, "centre_eV": -7.35, "lower_mark_eV": -9.6, "upper_mark_eV": -0.4}, "Bi 6p": {"electrons_per_atom": 0.9, "centre_eV": -4.39, "lower_mark_eV": -5.6, "upper_mark_eV": -2.3}, "Zn 3d": {"electrons_per_atom": 9.9, "centre_eV": -3.66, "lower_mark_eV": -5.1, "upper_mark_eV": -1.7}, "F 2p": {"electrons_per_atom": 5.7, "centre_eV": -3.04, "lower_mark_eV": -5.2, "upper_mark_eV": -1.6}}, "shares_within_0.3_eV_of_the_valence_band_top_percent": {"F 2p": 64, "Bi 6s": 20, "Zn 3d": 13, "the rest": 2}, "shares_within_0.3_eV_of_the_conduction_band_bottom_percent": {"Bi 6p": 70, "F 2p": 11, "the rest": 18}, "shares_of_the_highest_filled_state_percent": {"F 2p": 64, "Zn 3d": 18, "Bi 6s": 17, "the rest": 1}, "shares_of_the_lowest_empty_state_percent": {"Bi 6p": 64, "F 2p": 7, "the rest": 29}}, "ground_state": {"method": "r²SCAN", "program": "our DFT code", "energy_above_hull_meV_per_atom": 137, "magnetic_order": "none"}, "notes_on_the_results": {"notes": ["The remaining notes are on the crystal's structure and ground state.", "Another structure of this formula, one from the Materials Project in space group C2/c too but with its atoms arranged differently, lies 76 meV per atom below the crystal."]}, "run_times": {"this_property": ["Our DFT code, r²SCAN single point with density of states (14 atoms, 5×5×5 k-mesh, 11×11×11 k-mesh for the density of states): 40 s on 16 vCPUs (Intel Xeon)."]}}